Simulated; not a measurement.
{"formula": "BaRhPdSn2", "space_group": "P4/nmm", "property": "optical response and colour of a metal", "method": {"name": "r²SCAN", "program": "dft", "known_error": "In our tests on 21 metals, its reflectance near 633 nm missed the measured one by 4 percentage points in the median, but by 19 to 28 in copper, TiN and AuAl₂, and in an earlier test by 38 in VN."}, "notes": ["The spectrum is that of independent particles, without local fields or spin–orbit coupling. The free electrons' damping isn't calculated, but taken as 0.1 eV. The transitions between bands are smeared by 0.1 eV, and their lifetimes, which would smooth peaks and dips, are left out.", "A reflectance is a flat surface's at normal incidence, and the colour is that of its mirror reflection in daylight. They and ε are means over polarisations. The film is free-standing and has that mean ε, and the sunlight is AM1.5G. The sphere is far smaller than the wavelength, and a value for a range is a mean over photon energy.", "The lowest plasmon is taken as the first energy at which ε₁ rises through zero with an ε₂ under 2, or under 5 if that zero is sharp. The strongest peak of energy loss can lie far higher. Over 8 eV ε₁ often grazes zero, so the plasmon can be many eV wide, and another zero could have counted. Its energy hasn't been tested against measurement."], "structure": {"origin_choice": 2, "cell": {"a": 4.597, "c": 11.303}, "sites": [["Ba", "2c", 0.25, 0.25, 0.2464], ["Rh", "2a", 0.75, 0.25, 0], ["Pd", "2c", 0.25, 0.25, 0.6327], ["Sn", "2b", 0.75, 0.25, 0.5], ["Sn", "2c", 0.25, 0.25, 0.8828]], "relaxed_in": "r²SCAN", "starting_structure": "a calculated one from the Open Quantum Materials Database"}, "values": {"unscreened_plasma_energy_of_free_electrons_eV": 3.97, "least_unscreened_plasma_energy_over_polarisations_eV": 2.95, "polarisation_of_plasmon_and_onset": "across c", "lowest_plasmon_eV": 11.77, "interband_onset_eV": null, "reflectance_percent": {"450 nm": 47, "550 nm": 54, "633 nm": 61, "650 nm": 62}, "permittivity_at_633_nm": {"ε1": -7.4, "ε2": 12}, "interband_ε2": {"0.5 eV": 34, "0.75 eV": 46, "1 eV": 36, "1.25 eV": 32, "1.5 eV": 24, "2 eV": 12, "3 eV": 5.6, "5 eV": 6.5}, "plasmonic_quality_−ε1/ε2_at_633_nm": 0.6, "colour_CIELAB": {"L*": 79, "a*": -1, "b*": 8, "C*": 8}, "sunlight_absorbed_by_an_opaque_piece_percent": 40, "daylight_through_a_10_nm_film_percent": 36, "width_of_hyperbolic_range_eV": 0.0, "absorption_of_a_small_sphere_in_water_um2_per_um3": {"400 to 700 nm": 29, "700 to 1350 nm": 5.2}, "mean_interband_ε2_from_800_to_2500_nm": 35}, "ground_state": {"method": "r²SCAN", "program": "dft", "energy_above_hull_meV_per_atom": 2, "magnetic_order": "none"}, "notes_on_the_results": {"notes": ["The free electrons' plasma energy is 3.97 eV (4.4 across c and 2.9 along c). The plasmon is given for light polarised across c, where the crystal conducts best. That polarisation's ε₁ first rises through zero at 3.77 eV, but with an ε₂ of 4.9 that is too damped to count as a plasmon. With such a loss a zero counts only if its width is under a fifth of its energy, and this one's width is 2.49 eV. The lowest zero that is sharp, or has little loss, is the plasmon at 11.77 eV.", "Up to 8 eV, the mean ε₂ of the transitions between bands has local peaks of 46 at 0.8 eV and 7.9 at 4.4 eV. For light polarised across c, the ε₂ of the transitions between bands is already over 1 at 0.3 eV, the lowest energy that is looked at, so no onset is given. A clear window, in which it stays under 1 just above the plasmon, is looked for only where the plasmon lies under 5 eV.", "At 633 nm, depending on the polarisation, it reflects 63% across c and 56% along c, a contrast of 7 points.", "Between 0.5 and 5 eV, a small sphere of it in water absorbs with its most prominent peak at 3.14 eV, where its cross-section for each volume is 47 μm² per μm³ and ε is −2.0 + 5.2i for the polarisation that absorbs most. By 5 eV that cross-section has risen further, to 61. The sphere's plasmon needs ε₁ near −3.5 and a small ε₂.", "From 4.77 eV to 6.81 eV, ε₁ is negative for one polarisation and positive for another, and that is the widest of several such stretches. But to count as hyperbolic it has to be larger in size than ε₂ in both, and no such range is 0.05 eV wide. Within that stretch it comes nearest at 5.61 eV, where ε is 1.0 + 5.0i across c and −1.5 + 6.9i along c."]}, "run_times": {"this_property": ["r²SCAN single point with independent-particle optics (10 atoms, 256 k-points, 128-point k-mesh for the optics, 173 bands, k·p interpolation between the k-points): 98 s on 4 vCPUs (AMD EPYC)."]}}